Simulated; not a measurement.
{"formula": "ZnAl2S4", "space_group": "I-42m", "property": "electric field gradients and quadrupole couplings", "method": {"name": "r²SCAN", "program": "dft", "known_error": "In our tests on 74 crystals, 83 quadrupole couplings of various elements lay typically 10% from the measured ones, and within 25% four times in five, though small ones can be far off."}, "notes": ["The gradients are for atoms at rest. Vzz is the tensor's principal value of largest size. A coupling is the size of eQVzz/h, for the isotope's tabulated quadrupole moment Q (Stone, IAEA, INDC(NDS)-0833, 2021).", "The remaining notes are on the crystal's structure and ground state.", "The gap in r²SCAN is typically 20 to 30% too narrow, by our tests."], "values": {"sites": {"Zn": {"Vzz_1e21_V_per_m2": -1.77, "asymmetry": 0.0, "isotope": "67Zn", "quadrupole_coupling_size_MHz": 5.23, "highest_NQR_line_MHz": 1.57}, "Al": {"Vzz_1e21_V_per_m2": 0.35, "asymmetry": 0.0, "Vzz_axis": "along c", "isotope": "27Al", "quadrupole_coupling_size_MHz": 1.24, "highest_NQR_line_MHz": 0.371}, "S": {"Vzz_1e21_V_per_m2": -8.08, "asymmetry": 0.23, "isotope": "33S", "quadrupole_coupling_size_MHz": 13.6, "highest_NQR_line_MHz": 6.84}}}, "structure": {"cell": {"a": 5.182, "c": 10.794}, "sites": [["Zn", "2a", 0, 0, 0], ["Al", "4d", 0, 0.5, 0.25], ["S", "8i", 0.2416, 0.2416, 0.374]], "relaxed_in": "r²SCAN", "starting_structure": "a calculated one from the Alexandria database"}, "ground_state": {"method": "r²SCAN", "program": "dft", "energy_above_hull_meV_per_atom": 15, "magnetic_order": "none"}, "notes_on_the_results": {"notes": ["By Löwdin's projections, Al's p orbital along the axis of Vzz holds 0.52 electrons, and the two across it 0.54 each on average. These counts move charge from anions to cations, so they compare only between sites with like neighbours, and to about 0.03 electron. In our tests an imbalance of under 0.2 electron followed the gradient poorly.", "The remaining notes are on the crystal's structure and ground state.", "The crystal lies 15 meV per atom above another structure of this formula, a measured one (COD 2310489) in space group Fd-3m."]}, "run_times": {"this_property": ["r²SCAN single point with electric field gradients (7 atoms, 245 k-points): 6 s on 4 vCPUs (AMD EPYC).", "r²SCAN single point (7 atoms, 245 k-points): 8 s on 4 vCPUs (AMD EPYC).", "Together these used 56 vCPU-seconds."]}}